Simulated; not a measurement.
{"formula": "Sc2V4Ga3N3", "space_group": "C2/c", "property": "plasma frequency and Fermi velocity", "method": {"name": "r²SCAN", "program": "The DFT code and BoltzTraP2 26.3.1", "known_error": "In our tests on 28 metals, its plasma frequencies missed the measured ones by 13% in the median and were mostly too high, most of all in the magnets Fe and FeSn, at 1.7 and 2.6 times the measured."}, "notes": ["BoltzTraP2 interpolated the bands from 524 irreducible k-points. The sums over the Fermi surface are at 300 K, without spin–orbit coupling. The plasma frequency is Drude's, unscreened. All electrons are taken to have one mean free path λ, which isn't calculated. Correlations that make electrons heavier are left out.", "These are the figures of the magnetic order that is given, and can change much with that order."], "caution": "The crystal's structure or ground state is in some doubt; see the notes after the results.", "values": {"plasma_frequency_eV": 1.59, "rms_fermi_velocity_1e5_m_per_s": 1.73, "resistivity_times_mean_free_path_1e-16_ohm_m2": 38.3, "lowest_plasma_frequency_eV": 0.88, "highest_plasma_frequency_eV": 1.88, "resistivity_times_mean_free_path_along_best_axis_1e-16_ohm_m2": 27.8, "resistivity_times_mean_free_path_along_worst_axis_1e-16_ohm_m2": 106}, "structure": {"cell": {"a": 9.073, "b": 5.262, "c": 13.145, "beta": 103.28}, "sites": [["Sc", "8f", 0.0437, 0.0801, 0.8915], ["V", "8f", 0.109, 0.4154, 0.075], ["V", "8f", 0.2256, 0.4192, 0.4247], ["Ga", "4e", 0, 0.459, 0.25], ["Ga", "8f", 0.2304, 0.1479, 0.2506], ["N", "4c", 0.25, 0.25, 0], ["N", "8f", 0.0818, 0.2448, 0.4998]], "relaxed_in": "r²SCAN", "starting_structure": "a calculated one from the Open Quantum Materials Database"}, "ground_state": {"method": "r²SCAN", "program": "dft", "energy_above_hull_meV_per_atom": 25, "magnetic_order": "antiferromagnetic"}, "notes_on_the_results": {"notes": ["The plasma frequency is 1.88 eV along b, 1.82 along a and 0.88 normal to the ab plane, with a root mean square of 1.59. On their own k-mesh, these sums have 0.41 states per eV and atom at the Fermi level.", "The resistivity times λ is 27.8 × 10⁻¹⁶ Ω m² along b, 30.4 along a and 106 normal to the ab plane, with a harmonic mean of 38.3.", "The remaining notes are on the crystal's structure and ground state.", "Only some starts reach its moments, and DFT often gives such a metal moments that the real one lacks, so this one's may not be real."]}, "run_times": {"this_property": ["r²SCAN single point with band energies, 5 runs (24 atoms, 288 k-points, spin-polarised): from 1.8 min (bands at 70 k-points) to 4.3 min (bands at 524 k-points) on 16 vCPUs, summing to 16 min.", "BoltzTraP2, band interpolation and Boltzmann transport, 3 runs (24 atoms, 22 bands): from 5 s (70 irreducible k-points) to 8 s (524 irreducible k-points) on 4 vCPUs (AMD EPYC), summing to 18 s.", "Together these used 4.3 vCPU-hours."]}}